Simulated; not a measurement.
{"formula": "Fe3Ni", "space_group": "Immm", "property": "orbital make-up of the electronic states", "method": {"name": "r²SCAN, with Löwdin's projections of the states", "program": "our DFT code", "known_error": "In our tests on 61 crystals, our DFT code and VASP agreed within 0.05 eV on a centre and 1 point on a share nine times in ten, but another choice of orbitals often changes a share by 10 to 60% of itself, and typically moves a centre by 0.1 eV, or by 0.3 for an early metal's d and 0.7 for a metal's p."}, "notes": ["Our DFT code projects the states on free atoms' orbitals, made orthogonal by Löwdin's method, and our own script averages over energy, so counts and shares are approximate.", "A shell's centre is the mean energy of the middle 80% of its filled states, over all its element's atoms, and its marks are the means around their 10% and 90% points. Its count includes its share of the bonds, so a formally empty shell has one too.", "Energies are from the Fermi level, and states are counted down to −12 eV. A shell may have gaps between its marks, so its centre is a mean and needn't be a level. Weight in a distant band can pull a mark far out, and the centre too.", "Densities of states are of both spins, and are converged to about 5%, except beside narrow peaks and in dips. Those at the Fermi level are averaged over about 0.1 eV, so beside a steep edge they take in its tail.", "The rest of the states lies in shells that aren't named, such as most elements' outer s, or in no orbital, as between the atoms. Most metals' empty p shells aren't projected on, so their neighbours' counts and shares take in part of that weight.", "The remaining notes are on the crystal's structure and ground state.", "r²SCAN puts the magnetic metals Cr, Fe and Co too low in energy beside many of their compounds, so one that has been made can seem unstable, most of all where that element is among its competing phases.", "r²SCAN can give a metal moments that are too large, or that the real one lacks, and can choose the wrong order."], "caution": "The crystal's structure or ground state is in some doubt; see the notes after the results.", "structure": {"cell": {"a": 2.894, "b": 3.997, "c": 8.012}, "sites": [["Fe", "2a", 0, 0, 0], ["Fe", "4j", 0.5, 0, 0.2491], ["Ni", "2c", 0.5, 0.5, 0]], "relaxed_in": "r²SCAN", "starting_structure": "a calculated one from the Alexandria database"}, "values": {"filled_shells": {"Fe 3d": {"electrons_per_atom": 6.7, "centre_eV": -2.85, "lower_mark_eV": -5.0, "upper_mark_eV": -1.0}, "Ni 3d": {"electrons_per_atom": 8.8, "centre_eV": -2.88, "lower_mark_eV": -4.6, "upper_mark_eV": -1.5}}, "states_at_the_fermi_level_per_eV_per_atom": 0.79, "mean_states_per_eV_per_atom_in_ranges_from_the_fermi_level": {"−1.5 to 0 eV": 0.9, "−0.3 to 0 eV": 0.7, "0 to 0.3 eV": 0.8, "0 to 1.5 eV": 0.8}, "shares_at_the_fermi_level_percent": {"Fe 3d": 55, "Ni 3d": 30, "the rest": 15}, "states_at_the_fermi_level_per_eV_per_atom_of_its_element": {"Fe 3d": 0.58, "Ni 3d": 0.96}}, "ground_state": {"method": "r²SCAN", "program": "our DFT code", "energy_above_hull_meV_per_atom": 30, "magnetic_order": "ferromagnetic"}, "notes_on_the_results": {"notes": ["Within 1.5 eV of the Fermi level the density of states, per eV and atom and averaged over about 0.1 eV, is highest (1.77) at −1.35 eV. Within 1.5 eV of the Fermi level it is lowest (0.46) at −0.40 eV.", "The remaining notes are on the crystal's structure and ground state.", "The crystal's relaxation moved far from the starting structure.", "The crystal's relaxation began in space group C2/m with 4 atoms in the primitive cell, and ended within 0.03 Å of the higher symmetry of space group Immm."]}, "run_times": {"this_property": ["Our DFT code, r²SCAN single point with density of states (4 atoms, 13×13×13 k-mesh, 24×24×24 k-mesh for the density of states, spin-polarised): 51 s on 16 vCPUs (Intel Xeon)."]}}